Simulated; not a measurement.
{"formula": "Ti", "space_group": "P6_3/mmc", "property": "relaxed structure and ground state", "method": {"name": "PBE", "program": "dft", "in_general": "The crystal is relaxed with density functional theory in a plane-wave PAW code, using PBE, a GGA functional, with spin. DFT starts from a learned potential's guess (PET-MAD or PET-OMat) where that lies near the starting structure, and from the starting structure too where the guess goes far. A few collinear magnetic orders are tried wherever a moment survives, and the relaxation keeps the starting symmetry unless such an order lowers it. All this is at 0 K, for perfectly ordered crystals, without zero-point energy, spin–orbit coupling, a Hubbard U or long-range dispersion forces."}, "structure": {"cell": {"a": 2.939, "c": 4.65}, "sites": [["Ti", "2c", "1/3", "2/3", 0.25]], "relaxed_in": "PBE", "starting_structure": "a measured one from the Crystallography Open Database", "before_relaxation": {"space_group": "P6_3/mmc", "cell": {"a": 2.95, "c": 4.686}, "sites": [["Ti", "2c", "1/3", "2/3", 0.25]]}}, "values": {"volume_Å3_per_atom": 17.39, "density_g_per_cm3": 4.57, "formation_energy_eV_per_atom": 0.0, "band_gap_eV": 0.0, "magnetic_order": "none"}, "measured": ["Measured at an unlisted temperature: a = 2.950 Å and c = 4.686 Å (Acta Geologica Sinica 87, 1275, 2013; COD 9017383). The relaxed volume is 1.5% smaller."], "notes_on_the_results": {"notes": ["Relaxed Ti: space group P6_3/mmc, 2 atoms in the primitive cell, 17.39 Å³ per atom, 4.57 g/cm³", "Neighbours: Ti has 12 Ti (6 at 2.88 and 6 at 2.94 Å) [anticuboctahedron].", "Formation energy: 0.000 eV per atom, from hcp Ti (space group P6_3/mmc).", "Magnetism: no moments. No lower state came from starting with parallel or opposed spins.", "Band gap (PBE): none, so it is a metal. The density of states at the Fermi level, averaged over about 0.1 eV, is 0.97 per eV per atom."]}, "run_times": {"this_calculation": ["PBE single point, 6 runs: from 1 s (2 atoms, 320 k-points, spin-polarised) to 6 s (4 atoms, 882 k-points, spin-polarised, light settings) on 4 vCPUs (AMD EPYC), summing to 21 s.", "PBE relaxation, 2 runs (2 atoms): 5 s (3,179 k-points, 5 steps) and 9 s (7,406 k-points, 4 steps) on 4 vCPUs (AMD EPYC).", "PBE single point with band energies (2 atoms, 1,521 k-points, bands at 424 k-points): 2 s on 4 vCPUs (AMD EPYC).", "Together these used 2.5 vCPU-minutes."]}}